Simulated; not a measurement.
{"material": "amorphous SiO₂/largely crystalline HfO₂ with an oxide layer of 50% Ce and 50% Ti", "family": "dipole layers between amorphous silica and largely crystalline hafnia", "design": {"dopant": "Ti", "codopant": "Ce", "share": 50}, "added_cations_1e14_per_cm2": {"Ce": 3.63, "Ti": 3.63}, "method": "Learned potentials made this structure. NEP89 quenched the two films, and PET-MAD relaxed them, and then, with every mass set to 25 u, melted the middle of the stack at 5000 K, held it at 3200 K for 4.5 ps, cooled it to 1400 K in 9 ps and then to 100 K, and relaxed it. r²SCAN at 500 eV (PAW, Γ point, dipole correction) then relaxed it for up to 12 steps, towards 0.12 eV/Å. Atoms tagged 0 stayed where the potentials put them, and those tagged 2 moved as one body. The undoped stacks' and crystalline oxides' values were calculated beforehand in the DFT code, with the same PAW files. A threshold shift is the vacuum step of a blank, which is the same stack with a layer of HfO₂, less this stack's.", "check_against_measurements": "This method missed its check: for six elements, differences between mean shifts were 0.32 V off, where 0.25 was allowed and predicting no change gives 0.44. That supports a large change's direction, and not its size. The other quantities are unchecked. No measured shift was compared for Ce. Measured with Ti alone, in other stacks: about +0.25 V for 1 nm of its oxide (Maeng et al., Applied Physics Letters 96, 082905, 2010).", "limits": "There is no silicon channel, gate metal or fixed charge, and the layer was put at the interface by hand. The potentials have no explicit long-range electrostatics. PET-MAD's energies favour large dipoles more than r²SCAN's do, so it probably exaggerates differences between layers. The slab's free faces can set its gap. The melt's height is fixed by an assumed volume for each oxide, which the added thickness mostly repeats.", "note": "This is one small glass. Its step scatters from glass to glass by 0.6 to 1.2 V, depending on the layer, so only the mean of many is a prediction. A state's shares are as the DFT code divides it among the atoms, and another division would give other shares.", "zero_of_the_shifts": "The blank only adds HfO₂ to HfO₂, which should shift nothing, yet its vacuum step lies 0.26 ± 0.05 V from that of the stack with no layer, for an unknown cause. So the zero of these shifts is unsure by about that much, and those from the blank were mostly more negative than the measured ones.", "threshold_shift_of_all_cells_V": {"mean": -0.348, "standard_error": 0.055, "cells": 124, "mean_from_the_stack_with_no_layer": -0.085}, "r2SCAN": {"vacuum_step_hafnia_less_silica_eV": -0.959, "slab_gap_eV": 1.393, "highest_filled_state_shares": {"O": 0.94, "Si": 0.0, "Hf": 0.04, "Ce": 0.01, "Ti": 0.0}, "lowest_empty_state_shares": {"O": 0.03, "Si": 0.0, "Hf": 0.0, "Ce": 0.97, "Ti": 0.0}, "threshold_shift_V": -0.455, "largest_force_left_eV_per_angstrom": 0.664, "dopants": {"Ce": {"effective_coordination_number": 5.03, "oxygen_bond_angstrom": 2.243, "share_of_its_oxygens_on_Si": 0.19, "share_of_its_oxygens_on_Hf": 0.76}, "Ti": {"effective_coordination_number": 4.55, "oxygen_bond_angstrom": 1.875, "share_of_its_oxygens_on_Si": 0.12, "share_of_its_oxygens_on_Hf": 0.76}}, "Si_O_Si_bridges": 45, "oxygens_on_one_Si": 6, "O_O_bonds": 0}, "structure_from_the_learned_potentials": {"cell_angstrom": [10.5, 10.5, 29.0], "elements": "O O O O O Si Si O Si Si Si O Si Si O O O Si O Si Si O O Si Si Si O O O O O Si O O O O O O O O Si O O O Si O O O O O O O O Si O O O Si Si O Si Si Si O Si O Si O O O O O Hf O O O Hf O Hf O O O O O O O Hf O O O Hf Hf O O O O Hf O O O O O O Hf Hf O Hf O Hf O O Hf O O Hf Hf O O Hf O Hf O Hf O Hf O Hf O O Hf O Hf O O Hf O O O O O O O Hf Hf Ce O O O O O Ti O O O Ti Ti Ce O Ti O O O O O O Ce O Ce", "tags": "101011000000111100101101001100010011001110100001010111001011010010110110211222221212112212212221212111111112222111222112211211122212121221211211111111111111111111111111", "positions_angstrom": [[9.945, 7.301, 10.622], [6.463, 9.793, 5.124], [8.486, 5.624, 12.147], [7.145, 3.904, 5.505], [6.025, 4.801, 12.334], [9.363, 0.73, 8.897], [5.062, 9.721, 5.962], [4.737, 3.018, 6.048], [2.286, 0.317, 6.042], [1.471, 7.931, 7.311], [6.609, 5.971, 8.398], [3.157, 4.156, 7.778], [2.286, 5.49, 11.718], [9.835, 5.772, 11.141], [1.236, 8.089, 8.896], [3.317, 4.46, 12.448], [5.326, 6.929, 8.023], [5.747, 4.28, 6.24], [2.568, 6.966, 12.275], [3.699, 2.698, 7.238], [0.32, 8.611, 10.113], [4.861, 3.161, 10.77], [3.79, 0.089, 5.406], [4.791, 3.752, 12.26], [8.681, 3.822, 6.073], [6.807, 9.943, 8.392], [9.913, 9.894, 9.666], [4.015, 8.633, 10.988], [4.597, 8.189, 5.853], [6.177, 4.528, 7.791], [0.676, 4.201, 8.417], [4.012, 2.052, 9.973], [8.748, 3.639, 7.693], [8.982, 10.395, 5.185], [0.657, 5.222, 11.914], [6.824, 5.888, 9.989], [1.889, 9.407, 6.754], [8.011, 6.479, 7.677], [9.795, 2.14, 9.605], [7.736, 0.713, 8.851], [2.169, 4.103, 9.07], [4.516, 2.015, 8.457], [8.418, 0.767, 15.548], [9.978, 0.842, 7.402], [9.97, 1.032, 5.786], [5.452, 10.163, 7.502], [8.366, 7.775, 5.362], [2.471, 2.68, 9.87], [2.732, 6.909, 7.059], [1.32, 9.054, 11.287], [0.962, 0.732, 5.178], [7.729, 3.687, 17.766], [4.28, 0.617, 10.625], [2.721, 8.562, 11.962], [9.45, 2.54, 5.426], [2.49, 1.681, 6.916], [6.493, 7.342, 12.179], [7.912, 9.303, 5.703], [5.176, 9.774, 10.97], [6.241, 9.347, 9.784], [9.066, 6.73, 6.417], [6.877, 5.936, 11.592], [4.341, 6.862, 6.714], [4.889, 5.607, 5.808], [5.358, 2.662, 14.93], [9.337, 5.275, 5.735], [9.756, 3.624, 8.938], [5.956, 9.958, 12.372], [0.046, 7.358, 6.747], [2.466, 5.326, 10.097], [9.336, 4.719, 10.036], [7.828, 9.237, 7.337], [9.476, 9.427, 22.336], [2.97, 9.548, 13.214], [5.443, 0.571, 18.924], [0.089, 0.678, 22.056], [6.807, 7.677, 23.426], [5.656, 2.427, 23.866], [4.216, 2.426, 22.346], [2.848, 9.419, 23.808], [8.85, 8.981, 13.842], [0.404, 5.928, 23.872], [10.413, 4.43, 18.19], [5.656, 5.931, 23.866], [9.384, 4.031, 15.529], [5.116, 4.167, 17.666], [6.808, 4.178, 23.432], [2.847, 5.922, 23.82], [10.145, 9.774, 17.795], [0.089, 4.176, 22.059], [9.473, 2.428, 22.338], [2.408, 7.683, 19.849], [2.811, 0.676, 21.861], [5.336, 4.176, 22.05], [2.848, 2.418, 23.825], [9.261, 5.956, 20.242], [9.475, 5.928, 22.334], [4.093, 2.356, 20.238], [0.404, 2.425, 23.876], [7.336, 6.076, 14.888], [9.206, 2.313, 20.163], [7.837, 8.827, 16.441], [10.481, 7.782, 16.426], [8.736, 2.381, 16.623], [8.331, 4.324, 19.597], [1.628, 1.704, 19.413], [9.568, 9.58, 15.592], [5.338, 7.674, 22.04], [4.219, 5.924, 22.345], [2.814, 7.664, 21.86], [8.095, 2.431, 23.804], [5.757, 7.591, 19.724], [0.705, 7.332, 18.88], [4.087, 6.167, 20.217], [1.556, 7.673, 23.445], [1.554, 4.172, 23.452], [8.064, 4.177, 21.847], [6.597, 3.034, 19.978], [1.505, 8.902, 17.316], [8.064, 0.682, 21.846], [6.805, 0.678, 23.429], [6.556, 5.696, 19.473], [10.378, 0.647, 19.272], [8.095, 9.428, 23.796], [10.458, 5.739, 16.51], [1.744, 9.617, 19.45], [7.097, 1.157, 19.957], [2.812, 4.165, 21.868], [0.405, 9.425, 23.873], [4.221, 9.424, 22.338], [7.968, 0.955, 18.213], [1.556, 0.674, 23.447], [2.702, 8.366, 15.691], [0.092, 7.678, 22.051], [4.744, 4.179, 19.592], [5.656, 9.427, 23.859], [8.096, 5.931, 23.798], [4.812, 5.996, 16.064], [8.066, 7.675, 21.844], [7.138, 8.969, 19.485], [2.828, 4.275, 18.676], [5.334, 0.678, 22.044], [6.717, 5.144, 16.691], [3.392, 0.509, 19.417], [3.166, 10.454, 15.1], [6.747, 3.409, 15.404], [3.066, 7.594, 18.009], [5.22, 1.169, 15.557], [3.16, 10.429, 17.429], [10.018, 6.173, 14.471], [1.304, 3.192, 18.254], [10.359, 1.895, 17.606], [5.149, 8.969, 15.416], [8.44, 6.15, 17.466], [3.308, 4.39, 16.699], [8.695, 5.168, 14.173], [6.852, 8.613, 13.832], [9.546, 9.587, 20.275], [4.23, 7.622, 16.461], [4.073, 3.572, 15.252], [2.129, 2.91, 16.704], [5.514, 7.985, 17.804], [5.172, 2.57, 13.291], [4.148, 9.1, 20.207], [1.925, 5.547, 16.323], [9.077, 7.844, 18.876], [1.024, 10.248, 15.62], [6.375, 10.126, 17.109]]}, "structure_after_r2SCAN": {"cell_angstrom": [10.5, 10.5, 29.0], "elements": "O O O O O Si Si O Si Si Si O Si Si O O O Si O Si Si O O Si Si Si O O O O O Si O O O O O O O O Si O O O Si O O O O O O O O Si O O O Si Si O Si Si Si O Si O Si O O O O O Hf O O O Hf O Hf O O O O O O O Hf O O O Hf Hf O O O O Hf O O O O O O Hf Hf O Hf O Hf O O Hf O O Hf Hf O O Hf O Hf O Hf O Hf O Hf O O Hf O Hf O O Hf O O O O O O O Hf Hf Ce O O O O O Ti O O O Ti Ti Ce O Ti O O O O O O Ce O Ce", "tags": "101011000000111100101101001100010011001110100001010111001011010010110110211222221212112212212221212111111112222111222112211211122212121221211211111111111111111111111111", "positions_angstrom": [[9.872, 7.343, 10.55], [6.463, 9.793, 5.124], [8.402, 5.743, 12.116], [7.145, 3.904, 5.505], [5.831, 5.113, 12.292], [9.333, 0.759, 8.882], [5.062, 9.721, 5.962], [4.737, 3.018, 6.048], [2.286, 0.317, 6.042], [1.471, 7.931, 7.311], [6.609, 5.971, 8.398], [3.157, 4.156, 7.778], [2.185, 5.596, 11.677], [9.747, 5.832, 11.105], [1.226, 8.118, 8.89], [3.187, 4.546, 12.404], [5.326, 6.929, 8.023], [5.747, 4.28, 6.24], [2.484, 7.062, 12.245], [3.699, 2.698, 7.238], [0.267, 8.645, 10.071], [4.861, 3.258, 10.789], [3.79, 0.089, 5.406], [4.707, 3.96, 12.233], [8.681, 3.822, 6.073], [6.807, 9.943, 8.392], [9.843, 9.905, 9.628], [3.949, 8.716, 10.985], [4.597, 8.189, 5.853], [6.177, 4.528, 7.791], [0.676, 4.201, 8.417], [4.026, 2.135, 9.981], [8.748, 3.639, 7.693], [8.982, 10.395, 5.185], [0.568, 5.318, 11.903], [6.812, 5.987, 9.988], [1.889, 9.407, 6.754], [8.011, 6.479, 7.677], [9.785, 2.153, 9.604], [7.71, 0.746, 8.811], [2.164, 4.144, 9.066], [4.516, 2.015, 8.457], [8.459, 1.568, 15.297], [9.978, 0.842, 7.402], [9.97, 1.032, 5.786], [5.452, 10.163, 7.502], [8.366, 7.775, 5.362], [2.485, 2.748, 9.886], [2.732, 6.909, 7.059], [1.239, 9.131, 11.249], [0.962, 0.732, 5.178], [7.407, 4.468, 17.908], [4.251, 0.702, 10.634], [2.634, 8.66, 11.939], [9.45, 2.54, 5.426], [2.49, 1.681, 6.916], [6.553, 7.608, 12.141], [7.912, 9.303, 5.703], [5.121, 9.848, 10.976], [6.217, 9.423, 9.813], [9.066, 6.73, 6.417], [6.809, 6.166, 11.586], [4.341, 6.862, 6.714], [4.889, 5.607, 5.808], [5.107, 3.032, 15.016], [9.337, 5.275, 5.735], [9.751, 3.638, 8.941], [5.779, 10.094, 12.428], [0.046, 7.358, 6.747], [2.397, 5.409, 10.06], [9.296, 4.725, 10.034], [7.828, 9.237, 7.337], [8.722, 10.051, 22.474], [2.848, 9.638, 13.197], [4.815, 1.271, 19.078], [-0.665, 1.301, 22.195], [6.054, 8.301, 23.565], [4.902, 3.051, 24.004], [3.463, 3.049, 22.485], [2.094, 10.042, 23.947], [8.361, 9.303, 14.069], [-0.35, 6.551, 24.01], [10.388, 5.39, 17.998], [4.903, 6.554, 24.004], [9.072, 4.662, 15.659], [4.745, 5.006, 17.73], [6.054, 4.802, 23.57], [2.093, 6.546, 23.958], [9.668, 10.515, 17.821], [-0.664, 4.799, 22.198], [8.72, 3.051, 22.477], [1.828, 8.325, 19.977], [2.057, 1.299, 21.999], [4.583, 4.799, 22.188], [2.094, 3.042, 23.963], [8.564, 6.528, 20.336], [8.721, 6.551, 22.473], [3.438, 3.034, 20.398], [-0.349, 3.048, 24.014], [7.191, 6.498, 14.739], [8.505, 2.845, 20.278], [7.336, 9.651, 16.587], [10.108, 8.349, 16.628], [8.168, 2.958, 16.701], [7.476, 4.963, 19.85], [1.116, 2.399, 19.444], [9.094, 10.256, 15.672], [4.584, 8.297, 22.179], [3.465, 6.547, 22.484], [2.06, 8.287, 21.999], [7.341, 3.055, 23.942], [5.149, 8.24, 19.981], [0.038, 8.102, 19.258], [3.368, 6.784, 20.325], [0.802, 8.296, 23.584], [0.801, 4.796, 23.59], [7.31, 4.801, 21.985], [5.92, 3.545, 20.045], [1.071, 9.729, 17.442], [7.31, 1.305, 21.985], [6.051, 1.302, 23.568], [5.851, 6.28, 19.893], [9.898, 1.276, 19.423], [7.342, 10.052, 23.935], [10.535, 6.428, 16.306], [1.154, 10.358, 19.557], [6.622, 1.674, 19.974], [2.058, 4.789, 22.006], [-0.348, 10.049, 24.011], [3.467, 10.047, 22.476], [7.228, 1.625, 18.048], [0.803, 1.297, 23.586], [2.178, 8.938, 15.772], [-0.662, 8.302, 22.19], [4.19, 4.806, 19.689], [4.903, 10.051, 23.998], [7.342, 6.555, 23.937], [4.712, 6.691, 15.808], [7.312, 8.299, 21.983], [6.355, 9.749, 19.569], [2.482, 4.704, 18.561], [4.581, 1.301, 22.183], [6.392, 5.738, 16.602], [2.821, 1.223, 19.577], [2.774, 10.792, 15.0], [6.446, 3.81, 15.564], [2.364, 8.212, 18.085], [4.887, 1.559, 15.634], [2.712, 11.072, 17.535], [9.996, 6.662, 14.342], [0.797, 3.825, 18.129], [9.766, 2.671, 17.829], [4.573, 9.392, 15.597], [7.751, 6.974, 17.44], [3.021, 4.869, 16.684], [8.63, 5.617, 14.176], [6.423, 8.769, 14.002], [8.782, 10.336, 20.329], [3.63, 7.972, 16.53], [3.857, 3.989, 15.324], [1.524, 3.689, 16.496], [4.826, 8.36, 17.996], [5.066, 2.889, 13.383], [3.519, 9.712, 20.331], [2.052, 6.397, 16.172], [8.539, 8.429, 18.793], [0.636, 10.812, 15.62], [5.558, 10.543, 17.388]]}, "run_times": ["melt and quench of 2 cells with the learned potential PET-MAD, 64 runs (168 atoms): 2,435 to 5,540 s each on 4 vCPUs (AMD EPYC, Intel Xeon).", "r²SCAN relaxation, 128 runs (168 atoms): 388 to 6,854 s each on 16 vCPUs (AMD EPYC, Intel Xeon).", "HSE06 single point, 3 runs (168 atoms): 588 to 840 s each on 16 vCPUs (AMD EPYC)."]}